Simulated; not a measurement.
{"layers_of": "CO", "formula": "CO", "series": "Only the coverage changes.", "face": "RhAl(110)", "about": "Part of a network of reactions for the thermal atomic layer deposition of RhAl on itself. The slab was cut from the crystal at rev-vdW-DF2's lattice (a = 2.990 Å), and is 6.4 Å thick, with its lowest 50% of atoms held and Al and Rh outermost. In rev-vdW-DF2 it had the lowest surface energy of 8 endings of 5 low-index faces that aren't polar, each in its smallest cell, at chemical potentials midway between those of the film's equilibria with its two neighbouring solids. In rev-vdW-DF2's tests of this slab with Cl, CO and an adatom, a finer k-mesh than the energies' moved an energy of adsorption by up to 0.04 eV (2.3%), a wider cell (where the site was the same) by 0.009 eV (0.5%), and more held layers by 0.06 eV (3.7%), where the percentages are of those energies' mean size.", "method": "Plane-wave PAW DFT in our DFT code. rev-vdW-DF2 made the structures and vibrations, from starts that learned potentials proposed, and r²SCAN+rVV10, optB88-vdW and RPBE are single points on those structures. optB88-vdW is close kin to rev-vdW-DF2, so their agreement shows little. RPBE has no dispersion, so it binds large fragments too weakly, to the slab and to each other. A star marks what is adsorbed. Energies are electronic, with no zero-point energy unless they say so. PET-MAD ran with D3 dispersion. The slab is Al32Rh32, with its lowest 32 atoms held, in a cell of 1.01 nm² by 22.5 Å, with a dipole correction. Its k-mesh is 2×2 shifted for structures and 3×3 for energies, which are extrapolated from a Gaussian smearing of 0.2 eV. Each energy had a search for lower electronic states. rev-vdW-DF2's also tested for a magnet, and the other methods have spin only where it found one. Each layer is the lowest that was found with every copy whole and touching the slab, and with no atom of the slab over about 1.8 Å from its site. It has to repeat with the cell, so an order that doesn't fit is missed. Copies may not come within bonding distance, of about 1.25 single bonds, except by metal, Si or B atoms, or as bare P. Nothing here tests a layer against breaking up, or against a compound of the film.", "known_errors": ["Against 9 binding energies of H, O and small molecules on Ru, Rh and Ir, derived from measurements, the mean absolute error was 0.33 eV (29% of the mean size) in rev-vdW-DF2, 0.49 (43%) in r²SCAN+rVV10, 0.33 (29%) in optB88-vdW and 0.29 (25%) in RPBE. In rev-vdW-DF2, all of them were too strong. RPBE's error is mostly that of NH₃ and two alkanes, which it binds too weakly or not at all. In rev-vdW-DF2, 7 differences between them of over 0.2 eV (0.61 on average) were 25% off, and 100% had the right sign. So rev-vdW-DF2 missed our pass mark (0.2 eV and 25%, with differences under 50% off and 85% right in sign). Trends between faces are barely tested. No measured case had a halogen, a precursor or a large ligand, or was on Mo or a compound.", "Against the 7 densest layers seen in vacuum on Ru and Rh, the mean absolute error was 0.10 of a layer (17% of the mean size) in rev-vdW-DF2, 0.14 (23%) in r²SCAN+rVV10, 0.10 (17%) in optB88-vdW and 0.08 (14%) in RPBE. Ours end where one more molecule binds by under 30 kT, partly at assumed temperatures, and Cl's and Br's were 56% and 31% too dense in rev-vdW-DF2, though slow sticking may limit the measured ones. Against 2 measured falls of binding with coverage on Ru, the mean absolute error was 0.18 eV (41% of the mean size) in rev-vdW-DF2, 0.15 (34%) in r²SCAN+rVV10, 0.18 (40%) in optB88-vdW and 0.07 (16%) in RPBE. So rev-vdW-DF2 met our pass mark (20% in the layers, and 0.2 eV and 50% in the falls). No measured case was of a large ligand, or on Mo or a compound.", "For 42 random fragments and faces, a search twice as long from another seed differed by 0.010 eV a copy on average over 216 counts (4% of their mean change with coverage), and 0.24 at worst, where no atom of the slab had moved by over 0.8 Å. Where one had, it was 0.037 eV a copy on average over 69 counts (11% of their mean change with coverage), and 0.23 at worst.", "In 54 random cases with no spin in the narrower cells, VASP's r²SCAN+rVV10 gave the changes in a copy's mean energy with coverage within 0.011 eV of this program's on average (2.4% of their mean size), and 0.05 eV at worst."], "search": "At each count the learned potential PET-MAD began 80 to 96 relaxations, of ordered and random arrangements and of changes to the lowest. Another learned potential also ranked the lowest, with short anneals. DFT relaxed up to 4 of each count, and a lower one may exist.", "reaction": "CO(g) → CO*", "how_to_read": "A further copy's energy is the mean for those added since the row before. Structures have z from the clean slab's highest atom. Only the last listed copy vibrates, with everything else still, and it needn't be a typical one.", "clean_face_in_rev-vdW-DF2": {"sides_Å": [[10.36, 0.0], [-3.45, 9.76]], "repeats_of_its_smallest_cell": 8, "work_function_eV": 5.05, "highest_atoms_Å": "Al 6.90 6.10 -2.19; Al 1.73 6.10 -2.19; Al 5.18 3.66 -2.19; Al 8.63 1.22 -2.19; Al 0.00 3.66 -2.19; Al 3.45 1.22 -2.19; Al 3.45 8.54 -2.19; Al -1.73 8.54 -2.19; Rh 4.32 6.10 -2.25; Rh -0.86 6.10 -2.25; Rh 2.59 3.66 -2.25; Rh 6.04 1.22 -2.25; Rh 7.77 3.66 -2.25; Rh 0.86 1.22 -2.25; Rh 0.86 8.54 -2.25; Rh 6.04 8.54 -2.25; Al 5.18 7.32 0.00; Al 0.00 7.32 0.00; Al 3.45 4.88 0.00; Al 6.91 2.44 0.00; Al -1.72 4.88 0.00; Al 1.73 2.44 0.00; Al 5.18 0.00 0.00; Al 0.00 0.00 0.00; Rh 6.04 4.88 -0.18; Rh 0.87 4.88 -0.19; Rh 4.32 2.44 -0.19; Rh 7.77 0.00 -0.19; Rh -0.86 2.44 -0.18; Rh 2.59 0.00 -0.19; Rh 2.59 7.32 -0.19; Rh -2.59 7.32 -0.19"}, "layers": [{"copies": 1, "per_nm²": 1.0, "each_further_copy_eV": {"rev-vdW-DF2": -1.88, "r²SCAN+rVV10": -2.06, "optB88-vdW": -1.81, "RPBE": -1.52, "range": "0.54 eV, 30% of their mean size (0.25 eV without RPBE)", "signs": "agree"}, "in_rev-vdW-DF2": {"copies_by_their_bonds": {"C to 1 Rh": 1}, "bonds_to_the_slab_Å": {"C–Rh": "1.88"}, "mean_bader_charge_e": -0.19, "work_function_eV": 5.16, "largest_move_of_a_slab_atom_Å": 0.2, "the_last_copy's_wavenumbers_cm-1": "54 58 396 397 424 1995", "structure_Å": "C 9.48 2.42 1.89; O 9.47 2.40 3.05"}}, {"copies": 4, "per_nm²": 4.0, "each_further_copy_eV": {"rev-vdW-DF2": -1.85, "r²SCAN+rVV10": -2.03, "optB88-vdW": -1.78, "RPBE": -1.48, "range": "0.55 eV, 31% of their mean size (0.25 eV without RPBE)", "signs": "agree"}, "mean_of_all_copies_eV": {"rev-vdW-DF2": -1.86, "r²SCAN+rVV10": -2.04, "optB88-vdW": -1.79, "RPBE": -1.49}, "in_rev-vdW-DF2": {"copies_by_their_bonds": {"C to 1 Rh": 4}, "bonds_to_the_slab_Å": {"C–Rh": "1.87"}, "to_the_nearest_other_copy_Å": "4.22", "mean_bader_charge_e": -0.19, "work_function_eV": 5.33, "largest_move_of_a_slab_atom_Å": 0.2, "the_last_copy's_wavenumbers_cm-1": "53 54 394 395 427 1994", "structure_Å": "C 9.49 2.44 1.89; O 9.49 2.44 3.04; C 2.59 0.00 1.89; O 2.59 -0.01 3.04; C 2.59 7.32 1.89; O 2.58 7.32 3.04; C 6.04 4.88 1.89; O 6.04 4.87 3.04"}}, {"copies": 6, "per_nm²": 5.9, "each_further_copy_eV": {"rev-vdW-DF2": -1.46, "r²SCAN+rVV10": -1.64, "optB88-vdW": -1.4, "RPBE": -1.0, "range": "0.64 eV, 47% of their mean size (0.24 eV without RPBE)", "signs": "agree"}, "mean_of_all_copies_eV": {"rev-vdW-DF2": -1.72, "r²SCAN+rVV10": -1.91, "optB88-vdW": -1.66, "RPBE": -1.33}, "in_rev-vdW-DF2": {"copies_by_their_bonds": {"C to 1 Rh": 6}, "bonds_to_the_slab_Å": {"C–Rh": "1.88 to 1.89"}, "to_the_nearest_other_copy_Å": "3.28", "mean_bader_charge_e": -0.18, "work_function_eV": 5.34, "largest_move_of_a_slab_atom_Å": 0.2, "the_last_copy's_wavenumbers_cm-1": "53 69 387 394 417 1989", "structure_Å": "C -0.86 9.76 1.89; O -0.86 9.76 3.04; C 7.64 7.06 1.88; O 7.58 6.94 3.03; C 4.44 2.70 1.88; O 4.50 2.82 3.03; C 9.37 2.18 1.88; O 9.31 2.06 3.03; C 0.86 4.88 1.89; O 0.86 4.88 3.04; C 2.72 7.58 1.88; O 2.77 7.71 3.03"}}, {"copies": 8, "per_nm²": 7.9, "each_further_copy_eV": {"rev-vdW-DF2": -1.08, "r²SCAN+rVV10": -1.26, "optB88-vdW": -1.03, "RPBE": -0.52, "range": "0.74 eV, 76% of their mean size (0.23 eV without RPBE)", "signs": "agree"}, "mean_of_all_copies_eV": {"rev-vdW-DF2": -1.56, "r²SCAN+rVV10": -1.74, "optB88-vdW": -1.5, "RPBE": -1.13}, "in_rev-vdW-DF2": {"copies_by_their_bonds": {"C to 1 Rh": 8}, "bonds_to_the_slab_Å": {"C–Rh": "1.90"}, "to_the_nearest_other_copy_Å": "2.99", "mean_bader_charge_e": -0.19, "work_function_eV": 5.32, "largest_move_of_a_slab_atom_Å": 0.17, "the_last_copy's_wavenumbers_cm-1": "38 134 372 394 426 1989", "structure_Å": "C 0.84 4.91 1.88; O 0.82 4.93 3.04; C 9.53 2.43 1.88; O 9.55 2.42 3.04; C 2.62 7.31 1.88; O 2.65 7.30 3.04; C -2.61 7.35 1.88; O -2.63 7.37 3.04; C 6.07 4.87 1.88; O 6.10 4.86 3.04; C 4.29 2.47 1.88; O 4.27 2.49 3.04; C 7.74 0.03 1.88; O 7.72 0.05 3.04; C 2.62 -0.01 1.88; O 2.65 -0.02 3.04"}}, {"copies": 10, "per_nm²": 9.9, "each_further_copy_eV": {"rev-vdW-DF2": -0.36, "r²SCAN+rVV10": -0.42, "optB88-vdW": -0.39, "RPBE": 0.29, "range": "0.71 eV, 195% of their mean size (0.06 eV without RPBE)", "signs": "differ, but only by RPBE's"}, "mean_of_all_copies_eV": {"rev-vdW-DF2": -1.32, "r²SCAN+rVV10": -1.48, "optB88-vdW": -1.28, "RPBE": -0.84}, "in_rev-vdW-DF2": {"copies_by_their_bonds": {"C to 1 Rh": 8, "C to 1 Al": 2}, "bonds_to_the_slab_Å": {"C–Al": "2.05", "C–Rh": "1.90"}, "to_the_nearest_other_copy_Å": "2.90 to 3.01", "mean_bader_charge_e": -0.23, "work_function_eV": 5.38, "largest_move_of_a_slab_atom_Å": 0.19, "the_last_copy_is_bonded": "C to 1 Rh", "the_last_copy's_wavenumbers_cm-1": "99 127 382 399 424 1977", "structure_Å": "C 2.44 7.43 1.86; O 2.33 7.51 3.00; C 4.01 2.60 1.84; O 3.82 2.69 2.97; C 6.89 2.43 2.12; O 6.88 2.41 3.26; C 5.66 5.16 1.83; O 5.43 5.32 2.95; C -1.71 4.90 2.12; O -1.70 4.92 3.26; C -0.48 2.17 1.83; O -0.25 2.01 2.95; C 1.17 4.73 1.84; O 1.37 4.64 2.97; C -0.71 9.66 1.86; O -0.60 9.58 3.00; C 8.02 -0.23 1.84; O 8.17 -0.39 2.97; C 7.52 7.56 1.84; O 7.37 7.72 2.97"}}, {"copies": 12, "per_nm²": 11.9, "each_further_copy_eV": {"rev-vdW-DF2": -0.36, "r²SCAN+rVV10": -0.45, "optB88-vdW": -0.39, "RPBE": 0.4, "range": "0.85 eV, 213% of their mean size (0.09 eV without RPBE)", "signs": "differ, but only by RPBE's"}, "mean_of_all_copies_eV": {"rev-vdW-DF2": -1.16, "r²SCAN+rVV10": -1.31, "optB88-vdW": -1.13, "RPBE": -0.64}, "in_rev-vdW-DF2": {"copies_by_their_bonds": {"C to 1 Rh": 8, "C to 1 Al": 4}, "bonds_to_the_slab_Å": {"C–Al": "2.04", "C–Rh": "1.90"}, "to_the_nearest_other_copy_Å": "2.94", "mean_bader_charge_e": -0.26, "work_function_eV": 5.45, "largest_move_of_a_slab_atom_Å": 0.22, "the_last_copy_is_bonded": "C to 1 Al", "the_last_copy's_wavenumbers_cm-1": "120 136 250 350 396 2000", "structure_Å": "C 2.91 7.08 1.81; O 3.07 6.95 2.94; C 3.98 2.66 1.81; O 3.80 2.77 2.94; C 6.89 2.43 2.09; O 6.89 2.42 3.24; C 5.71 5.10 1.81; O 5.53 5.21 2.94; C -1.74 4.87 2.10; O -1.74 4.86 3.24; C -0.55 2.20 1.81; O -0.38 2.07 2.94; C 1.18 4.64 1.81; O 1.35 4.51 2.94; C -1.20 9.98 1.81; O -1.38 10.10 2.94; C 4.63 9.52 1.81; O 4.80 9.39 2.94; C 7.43 7.54 1.81; O 7.25 7.66 2.94; C 5.17 -0.01 2.10; O 5.16 -0.02 3.24; C -0.01 7.31 2.09; O -0.01 7.30 3.24"}}, {"copies": 13, "per_nm²": 12.9, "each_further_copy_eV": {"rev-vdW-DF2": 1.14, "r²SCAN+rVV10": 1.05, "optB88-vdW": 1.16, "RPBE": 2.16, "range": "1.11 eV, 81% of their mean size (0.11 eV without RPBE)", "signs": "agree"}, "mean_of_all_copies_eV": {"rev-vdW-DF2": -0.98, "r²SCAN+rVV10": -1.13, "optB88-vdW": -0.95, "RPBE": -0.42}, "in_rev-vdW-DF2": {"copies_by_their_bonds": {"C to 1 Rh": 8, "C to 1 Al": 5}, "bonds_to_the_slab_Å": {"C–Al": "2.04 to 2.08", "C–Rh": "1.89 to 1.90"}, "to_the_nearest_other_copy_Å": "2.57 to 2.84", "mean_bader_charge_e": -0.26, "work_function_eV": 5.45, "largest_move_of_a_slab_atom_Å": 0.23, "the_last_copy_is_bonded": "C to 1 Rh", "the_last_copy's_wavenumbers_cm-1": "130 264 396 407 433 1962", "structure_Å": "C 5.20 7.35 2.15; O 5.20 7.36 3.29; C 0.02 7.32 2.07; O 0.03 7.31 3.22; C 2.25 0.26 1.79; O 2.08 0.41 2.93; C -1.68 4.83 2.08; O -1.64 4.80 3.23; C 5.82 4.87 1.80; O 5.68 4.81 2.95; C 7.95 0.03 1.80; O 8.06 0.10 2.95; C -0.50 2.21 1.79; O -0.31 2.10 2.93; C 5.12 0.03 2.08; O 5.07 0.06 3.23; C 1.19 4.60 1.79; O 1.36 4.45 2.92; C 2.65 7.11 1.80; O 2.64 6.95 2.95; C 3.94 2.66 1.79; O 3.74 2.76 2.92; C 6.89 2.45 2.07; O 6.88 2.46 3.22; C 7.74 7.50 1.80; O 7.77 7.63 2.95"}}, {"copies": 14, "per_nm²": 13.8, "each_further_copy_eV": {"rev-vdW-DF2": 0.88, "r²SCAN+rVV10": 0.79, "optB88-vdW": 0.89, "RPBE": 1.92, "range": "1.13 eV, 101% of their mean size (0.10 eV without RPBE)", "signs": "agree"}, "mean_of_all_copies_eV": {"rev-vdW-DF2": -0.85, "r²SCAN+rVV10": -0.99, "optB88-vdW": -0.82, "RPBE": -0.25}, "in_rev-vdW-DF2": {"copies_by_their_bonds": {"C to 1 Rh": 8, "C to 1 Al": 6}, "bonds_to_the_slab_Å": {"C–Al": "2.05", "C–Rh": "1.89 to 1.90"}, "to_the_nearest_other_copy_Å": "2.57 to 2.78", "mean_bader_charge_e": -0.27, "work_function_eV": 5.52, "largest_move_of_a_slab_atom_Å": 0.23, "the_last_copy_is_bonded": "C to 1 Al", "the_last_copy's_wavenumbers_cm-1": "228 241 243 391 443 2026", "structure_Å": "C 2.72 7.08 1.79; O 2.75 6.91 2.93; C 3.94 2.69 1.78; O 3.75 2.82 2.91; C 6.83 2.52 2.07; O 6.78 2.56 3.21; C 5.77 4.93 1.79; O 5.60 4.90 2.93; C -1.69 4.82 2.07; O -1.67 4.78 3.22; C -0.63 2.41 1.79; O -0.49 2.45 2.94; C 1.23 4.61 1.78; O 1.41 4.48 2.91; C 2.48 0.21 1.79; O 2.47 0.36 2.94; C 4.25 9.83 1.78; O 4.23 9.86 2.93; C 7.85 7.28 1.78; O 7.88 7.28 2.93; C 5.11 0.01 2.07; O 5.07 0.02 3.22; C 0.10 7.28 2.07; O 0.15 7.25 3.21; C 10.30 -0.08 2.08; O 10.28 -0.11 3.22; C 5.26 7.44 2.07; O 5.28 7.47 3.21"}}, {"copies": 16, "per_nm²": 15.8, "each_further_copy_eV": {"rev-vdW-DF2": 0.89, "r²SCAN+rVV10": 0.8, "optB88-vdW": 0.91, "RPBE": 1.96, "range": "1.16 eV, 102% of their mean size (0.11 eV without RPBE)", "signs": "agree"}, "mean_of_all_copies_eV": {"rev-vdW-DF2": -0.63, "r²SCAN+rVV10": -0.77, "optB88-vdW": -0.61, "RPBE": 0.02}, "in_rev-vdW-DF2": {"copies_by_their_bonds": {"C to 1 Al": 8, "C to 1 Rh": 8}, "bonds_to_the_slab_Å": {"C–Al": "2.05", "C–Rh": "1.89"}, "to_the_nearest_other_copy_Å": "2.60", "mean_bader_charge_e": -0.29, "work_function_eV": 5.57, "largest_move_of_a_slab_atom_Å": 0.06, "the_last_copy_is_bonded": "C to 1 Rh", "the_last_copy's_wavenumbers_cm-1": "225 296 406 418 436 1963", "structure_Å": "C 0.01 0.01 2.05; O 0.02 0.01 3.19; C 1.74 2.45 2.05; O 1.75 2.45 3.19; C 0.01 7.33 2.05; O 0.02 7.34 3.19; C 9.51 2.45 1.76; O 9.51 2.45 2.92; C 2.60 7.33 1.76; O 2.61 7.33 2.92; C 6.92 2.45 2.05; O 6.92 2.46 3.19; C 3.46 4.89 2.05; O 3.47 4.89 3.19; C 6.05 4.89 1.76; O 6.06 4.89 2.92; C 5.19 7.33 2.05; O 5.20 7.34 3.19; C 4.33 9.77 1.76; O 4.33 9.78 2.92; C 0.87 4.89 1.76; O 0.88 4.89 2.92; C 8.64 4.89 2.05; O 8.65 4.89 3.19; C -0.85 9.77 1.76; O -0.85 9.78 2.92; C 4.33 2.44 1.76; O 4.33 2.45 2.92; C 5.19 0.00 2.05; O 5.19 0.00 3.19; C -2.58 7.33 1.76; O -2.57 7.33 2.92"}}], "denser_layers": "With 17 copies DFT's relaxations left no such layer: a copy rose out of contact with the slab (1 start). Beyond 12 in the cell further copies are unbound against CO(g) in every method, so those rows are forced packings. A real layer may saturate well before that.", "whether_the_methods_agree_on_further_copies": {"margin_eV": 0.05, "on_each_member's_sign": {"agree": 7, "disagree": 2}, "on_each_pair's_order": {"agree": 33, "disagree": 0, "too_close_to_tell": 3}}, "run_times": ["a search for a fragment's layers with the learned potential PET-MAD (104 atoms): 2,545 s on 16 vCPUs (AMD EPYC).", "anneals by molecular dynamics, and relaxations with a learned potential, and not DFT, 10 runs (66 to 98 atoms): 70 to 130 s each on one shared H100.", "relaxations with a learned potential, and not DFT, 10 runs (66 to 98 atoms): 1 to 6 s each on one shared H100.", "rev-vdW-DF2 relaxation of a slab in our DFT code, 31 runs (64 to 98 atoms): 21 to 279 s each on 16 vCPUs (AMD EPYC).", "rev-vdW-DF2 single point on a slab in our DFT code, with a search for lower electronic states, 11 runs (64 to 96 atoms): 12 to 235 s each on 16 vCPUs (AMD EPYC).", "r²SCAN+rVV10 single point on a slab in our DFT code, with a search for lower electronic states, 10 runs (64 to 96 atoms): 55 to 141 s each on 16 vCPUs (AMD EPYC, Intel Xeon).", "optB88-vdW single point on a slab in our DFT code, with a search for lower electronic states, 10 runs (64 to 96 atoms): 19 to 65 s each on 16 vCPUs (AMD EPYC).", "RPBE single point on a slab in our DFT code, with a search for lower electronic states, 10 runs (64 to 96 atoms): 16 to 38 s each on 16 vCPUs (AMD EPYC, Intel Xeon).", "rev-vdW-DF2 force constants of an adsorbate by finite differences in our DFT code, 9 runs (66 to 96 atoms): 96 to 207 s each on 16 vCPUs (AMD EPYC)."]}